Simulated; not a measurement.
{"subject": "A step of wet etching: the Ga–N bond of Ga(OH)₂(H₂O)–NHGa(OH)₂(H₂O), attacked in water by HF₂⁻, with 3 further water molecules", "context": "The cluster is a free molecule that stands for one site of GaN, with no lattice to hold it. A metal starts with at most four neighbours here, fewer than it has in many solids, and so may react far more easily than its film. Its levels include its uptake of water, which is taken to be fast, so they aren't like for like with a nonmetal's. It can take up only the case's own few waters, which it shares with any second metal, so it may still have too few. The etchant is met in buffered and dilute HF. Clusters and etchants are crossed systematically, so this needn't be a workable etch, and one step's rate isn't a film's etch rate.", "cluster_smiles": "[OH][Ga]([OH])(<-[OH2])[NH:2][Ga:1]([OH])([OH])<-[OH2]", "etchant_smiles": "[F-:3].F", "numbered_atoms": "1 is the centre, 2 leaves it, and 3 or an atom like it attacks. Protons on N, O, S and halogens are free to move, so the names are of the starting forms.", "total_charge": -1, "method": {"search": "A learned potential (OrbMol-v2), with a correction for the solvent that we fitted to DFT, searched at random for the complexes, intermediates and saddles, with protons passing directly or by way of the other molecules. It kept only paths on which the named etchant breaks the named bond, though a water may bind the centre too, and which leave the cluster's other bonds whole. So an attack by another of the molecules, on another bond or on a capping group may be faster. It also left out structures with a further bridge to a metal, which can be much lower. Most of that search ran on a quicker network that we taught to copy the potential, which then refined the lowest. A second search tried more of the waters on each metal, and other ways of sharing them and their protons, at the minima and saddles of the likelier paths, and a third did so again at those that then seemed to decide the barrier. DFT converged those that seemed clearly lower, and ωB97M-V chose among them. B3LYP-D4 binds each of a metal's ligands about 10 kJ/mol more weakly than ωB97M-V. That, and its liking for H₃O⁺, were then allowed for in choosing those forms, the paths and the side wells. All structures are closed shells, so no path by way of radicals, or of the solid's own electrons and holes, was searched.", "structures_and_vibrations": "B3LYP-D4 in PySCF, in a C-PCM continuum of water with SMD's radii (but at least 2 Å for metals), then converged the lowest candidates, followed each saddle downhill to both its ends by relaxations in short steps, and gave the vibrations, by differences of its forces. Its basis is def2-SVP on H to F, and def2-TZVP on heavier atoms without the main groups' f functions, with diffuse functions on N, chalcogens and halogens. Every structure, vibration and energy here is from DFT or beyond. ", "energies": "Final energies are single points by PySCF, in the def2-TZVPD basis with density fitting, in SMD's continuum of water at 25 °C, with SMD18's radii for Br and I and at least 2 Å for each metal. Elements past Kr have def2's scalar-relativistic core potentials, and there is no other relativity, no spin–orbit coupling and no counterpoise correction. The second continuum is C-PCM, with 1.2 times the van der Waals radii (1.32 Å for H, and at least 2.4 Å for metals) and no surface tensions. The values in a vacuum are on the same structures. There most ions with two or more negative charges don't bind their last electrons, which only the basis holds in. CCSD(T) is a composite estimate of its basis limit in a vacuum, with ωB97M-V's solvation energy added: Hartree–Fock in quadruple zeta, MP2's correlation extrapolated from triple and quadruple zeta (both by PySCF), and Psi4's DLPNO-CCSD(T) less its local MP2 in triple zeta, with its normal cut-offs, but for a tight one on pairs and looser ones on triples. The bases are jun-cc-pV(n+d)Z for H, B to F and Al to Cl, cc-pwCVnZ for the d block, and aug-cc-pwCVnZ less its highest diffuse shell for the heavier p block, with core potentials from Cu on. The d block's outer cores and the heavier p block's d shells are correlated, and other cores are frozen. On 14 small reactions of ours, the local approximation was 0.014 eV (0.6% of their mean size) from canonical CCSD(T) on average, and at most 0.04 eV (3%), and bound every complex a little too weakly.", "charges_and_bond_orders": "Charges, Wiberg's bond orders (both in intrinsic atomic orbitals) and frontier levels are ωB97M-V's in SMD. Atoms are numbered by their lines in that point's own structure, and angles are in degrees.", "free_energies": "A free energy adds to each method's energy the zero-point and thermal terms of a rigid rotor and harmonic oscillator, with Grimme's free-rotor entropy for soft modes, at 1 mol/L. Each state is the lowest arrangement that was found for it, with no symmetry number or entropy of conformers, so values are for one bond. Changes of conformer and of hydrogen bonds, the moves of protons away from an intermediate's centre or within the reactants' and products' complexes, and a metal's uptake of water are all taken to be fast.", "barriers_and_rates": "The barrier is the largest rise in free energy along the path, from the separate reactants, their complex, or any intermediate that is reached before that rise's top. B3LYP-D4, with estimated thermal terms, judges which minima off the path are so reached. But where such a minimum seemed deep enough to raise the barrier, and its way in lay within about 30 kJ/mol of that top, ωB97M-V at 25 °C settles it for all methods. Every method's barrier is along the path that is lowest by ωB97M-V, which needn't be its own lowest. Rates are Eyring's, with no tunnelling or recrossing. The continuum is that of pure water at 25 °C at every temperature, which is a rough stand-in for a hot or concentrated bath, and its own entropy is counted in the energy. Bringing molecules together costs a gas's entropy here, so a barrier from the separate reactants probably grows too fast with temperature, by roughly 15 kJ/mol in 100 K, and these rates give no reliable activation energy."}, "known_errors": "These calculations missed their check against measurements, in every method. On 31 measured rates of molecules in water, ωB97M-V's barriers are 13 kJ/mol (17%) off on average, which is over a hundredfold in rate. It orders 49 of 53 clearly different pairs of molecules' rates rightly, but its differences are about as far off as the measured ones are large. Against 19 etch rates of Si, Ge and their compounds, each taken as one site's barrier, it's 27 kJ/mol (30%) off, and orders only 16 of 21 clear pairs rightly, so it doesn't predict selectivities. Its 22 activation energies are 30 kJ/mol (51%) too low on average. No molecule tested an oxidation, fluoride's attack on Si, or any bond of Si or Ge but Si–O, and nothing tested HfO₂, ZrO₂, a low-k film or any III–V compound but AlN. For metals, ωB97M-V's barriers are 15 kJ/mol (29%) too low on average for eight exchanges on dissolved Al and Ga. Against nine etch rates of metals' oxides they are 44 (54%) too low, and order only 8 of 14 clear pairs rightly. In our own tests, three new searches in place of the one, with an earlier and less thorough way of following them up, moved 102 barriers by 4 kJ/mol (6%) on average, 13 of them by over 10, and by at most 26. Converging and vibrating the structures again in a triple-zeta basis on every atom moved 21 smaller cases' barriers by 1.2 kJ/mol (1.4%) on average, and by at most 4. The forces leave out the grid's response. Adding it, on a finer grid, moved 34 structures' free energies by 0.3 kJ/mol on average (0.4% of a typical barrier), and by at most 3.", "separate_reactants": {"about": "The zero of every level is the cluster alone at 1 mol/L, and the etchant together with its waters at 1 mol/L, each in the continuum. The cluster's form has NH₂(Ga)(Ga) and OH(Ga) in place of the named form's NH(Ga)(Ga) and OH₂(Ga), since none was found that is clearly lower by ωB97M-V. Its metal has taken up no more water there, so the other levels include any that it then binds. The etchant's waters are arranged as in a further search, for forms with fewer hydrogen bonds, whose softer vibrations lower the free energy. ", "cluster": {"centre": "Ga6", "centre's_charge": 1.39, "centre's_neighbours": [{"atoms": "Ga6–N5", "group": "NH₂(Ga), which leaves", "length_ang": 1.963, "bond_order": 0.54, "charge": -0.96, "hydrogen_bonds_accepted": 0}, {"atoms": "Ga6–O7", "group": "OH₂", "length_ang": 1.975, "bond_order": 0.42, "charge": -0.71, "hydrogen_bonds_accepted": 0, "angle_from_the_leaving_atom": 96}, {"atoms": "Ga6–O8", "group": "OH", "length_ang": 1.833, "bond_order": 0.71, "charge": -0.95, "hydrogen_bonds_accepted": 0, "angle_from_the_leaving_atom": 109}, {"atoms": "Ga6–O9", "group": "OH", "length_ang": 1.825, "bond_order": 0.74, "charge": -0.92, "hydrogen_bonds_accepted": 0, "angle_from_the_leaving_atom": 119}], "highest_filled_eV": -10.765, "lowest_empty_eV": 0.337}, "etchant_with_its_waters": {"molecules": "HF₂⁻ + 3 H₂O", "highest_filled_eV": -11.33, "imaginary_modes_counted_as_real_per_cm": ["52i"]}}, "mechanism": "binding first: the metal takes a new group, beside its waters or in place of one, and the bond breaks afterwards", "lowest_path_found": [{"point": "the reactants' complex", "molecules": "Ga₂H₁₀NO₆⁺ + 2 F⁻ + 3 H₂O", "free_energy_at_25_C_kJ_per_mol": {"ωB97M-V": 4.7, "PBE0-D3(BJ)": -6.2, "r²SCAN-D4": -12.2, "LC-ωPBE-D3(BJ)": 3.4, "ωB97M-V in C-PCM": 4.5}, "energy_without_thermal_terms_by_ωB97M-V_kJ_per_mol": -86.3, "centre": "Ga6", "centre's_charge": 1.38, "centre's_neighbours": [{"atoms": "Ga6–N5", "group": "NH₂(Ga), which leaves", "length_ang": 1.96, "bond_order": 0.53, "charge": -0.95, "hydrogen_bonds_accepted": 0}, {"atoms": "Ga6–O7", "group": "OH", "length_ang": 1.841, "bond_order": 0.69, "charge": -0.88, "hydrogen_bonds_accepted": 1, "angle_from_the_leaving_atom": 105}, {"atoms": "Ga6–O8", "group": "OH₂", "length_ang": 1.908, "bond_order": 0.51, "charge": -0.76, "hydrogen_bonds_accepted": 0, "angle_from_the_leaving_atom": 107}, {"atoms": "Ga6–O9", "group": "OH", "length_ang": 1.846, "bond_order": 0.68, "charge": -0.9, "hydrogen_bonds_accepted": 1, "angle_from_the_leaving_atom": 112}]}, {"point": "saddle 1", "what": "Between the two ends of its descents, Ga6–F10 forms.", "unstable_mode_per_cm": "92i", "that_mode_mostly_changes": ["Ga6–F10"], "free_energy_at_25_C_kJ_per_mol": {"ωB97M-V": 21.9, "PBE0-D3(BJ)": 18.6, "r²SCAN-D4": 6.8, "LC-ωPBE-D3(BJ)": 25.5, "ωB97M-V in C-PCM": 12.3}, "energy_without_thermal_terms_by_ωB97M-V_kJ_per_mol": -59.1, "centre": "Ga6", "centre's_charge": 1.33, "centre's_neighbours": [{"atoms": "Ga6–N5", "group": "NH₂(Ga), which leaves", "length_ang": 1.971, "bond_order": 0.51, "charge": -0.95, "hydrogen_bonds_accepted": 0}, {"atoms": "Ga6–O7", "group": "OH", "length_ang": 1.875, "bond_order": 0.62, "charge": -0.91, "hydrogen_bonds_accepted": 1, "angle_from_the_leaving_atom": 99}, {"atoms": "Ga6–O8", "group": "OH₂", "length_ang": 1.92, "bond_order": 0.49, "charge": -0.77, "hydrogen_bonds_accepted": 0, "angle_from_the_leaving_atom": 116}, {"atoms": "Ga6–O9", "group": "OH", "length_ang": 1.845, "bond_order": 0.7, "charge": -0.94, "hydrogen_bonds_accepted": 0, "angle_from_the_leaving_atom": 117}, {"atoms": "Ga6–F10", "group": "F", "length_ang": 2.479, "bond_order": 0.16, "charge": -0.68, "hydrogen_bonds_accepted": 1, "angle_from_the_leaving_atom": 80}], "other_imaginary_modes_counted_as_real_per_cm": ["10i"]}, {"point": "intermediate 1", "what": "an intermediate with the bond whole, and a new group other than water on the metal", "molecules": "Ga₂H₈NO₅F + F⁻ + 4 H₂O", "free_energy_at_25_C_kJ_per_mol": {"ωB97M-V": -12.8, "PBE0-D3(BJ)": -20.4, "r²SCAN-D4": -26.6, "LC-ωPBE-D3(BJ)": -9.9, "ωB97M-V in C-PCM": -20.0}, "energy_without_thermal_terms_by_ωB97M-V_kJ_per_mol": -102.4, "centre": "Ga6", "centre's_charge": 1.38, "centre's_neighbours": [{"atoms": "Ga6–N5", "group": "NH₂(Ga), which leaves", "length_ang": 1.963, "bond_order": 0.53, "charge": -0.95, "hydrogen_bonds_accepted": 0}, {"atoms": "Ga6–O7", "group": "OH", "length_ang": 1.848, "bond_order": 0.67, "charge": -0.88, "hydrogen_bonds_accepted": 1, "angle_from_the_leaving_atom": 106}, {"atoms": "Ga6–O9", "group": "OH", "length_ang": 1.836, "bond_order": 0.69, "charge": -0.92, "hydrogen_bonds_accepted": 1, "angle_from_the_leaving_atom": 114}, {"atoms": "Ga6–F11", "group": "F", "length_ang": 1.85, "bond_order": 0.53, "charge": -0.62, "hydrogen_bonds_accepted": 1, "angle_from_the_leaving_atom": 104}]}, {"point": "saddle 2", "what": "Between the two ends of its descents, Ga6–F10 forms, H21 moves from O8 to O4 and H22 moves from F10 to O8.", "unstable_mode_per_cm": "55i", "that_mode_mostly_changes": ["Ga6–F10"], "free_energy_at_25_C_kJ_per_mol": {"ωB97M-V": -1.5, "PBE0-D3(BJ)": -7.8, "r²SCAN-D4": -16.8, "LC-ωPBE-D3(BJ)": 4.3, "ωB97M-V in C-PCM": -15.5}, "energy_without_thermal_terms_by_ωB97M-V_kJ_per_mol": -87.6, "centre": "Ga6", "centre's_charge": 1.37, "centre's_neighbours": [{"atoms": "Ga6–N5", "group": "NH₂(Ga), which leaves", "length_ang": 1.963, "bond_order": 0.53, "charge": -0.96, "hydrogen_bonds_accepted": 0}, {"atoms": "Ga6–O7", "group": "OH", "length_ang": 1.847, "bond_order": 0.69, "charge": -0.94, "hydrogen_bonds_accepted": 0, "angle_from_the_leaving_atom": 111}, {"atoms": "Ga6–O9", "group": "OH", "length_ang": 1.849, "bond_order": 0.65, "charge": -0.9, "hydrogen_bonds_accepted": 1, "angle_from_the_leaving_atom": 117}, {"atoms": "Ga6–F10", "group": "FH", "length_ang": 2.976, "bond_order": 0.06, "charge": -0.59, "hydrogen_bonds_accepted": 1, "angle_from_the_leaving_atom": 79}, {"atoms": "Ga6–F11", "group": "F", "length_ang": 1.851, "bond_order": 0.52, "charge": -0.62, "hydrogen_bonds_accepted": 1, "angle_from_the_leaving_atom": 104}], "other_changing_bonds": [{"atoms": "O8–H22", "length_ang": 1.305, "bond_order": 0.34}, {"atoms": "F10–H22", "length_ang": 1.068, "bond_order": 0.48}]}, {"point": "intermediate 2", "what": "an intermediate with the bond whole, and a new group other than water on the metal", "molecules": "Ga₂H₈NO₅F₂⁻ + 4 H₂O", "free_energy_at_25_C_kJ_per_mol": {"ωB97M-V": -32.8, "PBE0-D3(BJ)": -24.7, "r²SCAN-D4": -41.1, "LC-ωPBE-D3(BJ)": -19.5, "ωB97M-V in C-PCM": -40.9}, "energy_without_thermal_terms_by_ωB97M-V_kJ_per_mol": -128.5, "centre": "Ga6", "centre's_charge": 1.37, "centre's_neighbours": [{"atoms": "Ga6–N5", "group": "NH₂(Ga), which leaves", "length_ang": 1.958, "bond_order": 0.53, "charge": -0.95, "hydrogen_bonds_accepted": 0}, {"atoms": "Ga6–O7", "group": "OH", "length_ang": 1.858, "bond_order": 0.64, "charge": -0.88, "hydrogen_bonds_accepted": 1, "angle_from_the_leaving_atom": 130}, {"atoms": "Ga6–O9", "group": "OH₂", "length_ang": 2.184, "bond_order": 0.29, "charge": -0.71, "hydrogen_bonds_accepted": 0, "angle_from_the_leaving_atom": 84}, {"atoms": "Ga6–F10", "group": "F", "length_ang": 1.833, "bond_order": 0.56, "charge": -0.64, "hydrogen_bonds_accepted": 0, "angle_from_the_leaving_atom": 114}, {"atoms": "Ga6–F11", "group": "F", "length_ang": 1.938, "bond_order": 0.42, "charge": -0.63, "hydrogen_bonds_accepted": 2, "angle_from_the_leaving_atom": 92}], "imaginary_modes_counted_as_real_per_cm": ["17i"]}, {"point": "saddle 3", "what": "Between the two ends of its descents, Ga6–N5 breaks.", "unstable_mode_per_cm": "149i", "that_mode_mostly_changes": ["N5–Ga6"], "free_energy_at_25_C_kJ_per_mol": {"ωB97M-V": 24.1, "PBE0-D3(BJ)": 25.2, "r²SCAN-D4": 14.6, "LC-ωPBE-D3(BJ)": 37.7, "ωB97M-V in C-PCM": 5.8}, "energy_without_thermal_terms_by_ωB97M-V_kJ_per_mol": -69.8, "centre": "Ga6", "centre's_charge": 1.41, "centre's_neighbours": [{"atoms": "Ga6–N5", "group": "NH₂(Ga), which leaves", "length_ang": 2.948, "bond_order": 0.11, "charge": -0.99, "hydrogen_bonds_accepted": 1}, {"atoms": "Ga6–O7", "group": "OH", "length_ang": 1.842, "bond_order": 0.66, "charge": -0.9, "hydrogen_bonds_accepted": 1, "angle_from_the_leaving_atom": 72}, {"atoms": "Ga6–O9", "group": "OH", "length_ang": 1.866, "bond_order": 0.59, "charge": -0.84, "hydrogen_bonds_accepted": 2, "angle_from_the_leaving_atom": 81}, {"atoms": "Ga6–F10", "group": "F", "length_ang": 1.842, "bond_order": 0.55, "charge": -0.66, "hydrogen_bonds_accepted": 0, "angle_from_the_leaving_atom": 174}, {"atoms": "Ga6–F11", "group": "F", "length_ang": 1.84, "bond_order": 0.53, "charge": -0.61, "hydrogen_bonds_accepted": 1, "angle_from_the_leaving_atom": 80}]}, {"point": "the products' complex", "molecules": "GaH₆NO₃ + GaH₂O₂F₂⁻ + 4 H₂O", "free_energy_at_25_C_kJ_per_mol": {"ωB97M-V": -41.6, "PBE0-D3(BJ)": -43.3, "r²SCAN-D4": -51.2, "LC-ωPBE-D3(BJ)": -32.8, "ωB97M-V in C-PCM": -57.5}, "energy_without_thermal_terms_by_ωB97M-V_kJ_per_mol": -134.4, "centre": "Ga6", "centre's_charge": 1.43, "centre's_neighbours": [{"atoms": "Ga6–N5", "group": "NH₃(Ga), which leaves", "length_ang": 3.746, "bond_order": 0, "charge": -0.79, "hydrogen_bonds_accepted": 0}, {"atoms": "Ga6–O8", "group": "OH", "length_ang": 1.852, "bond_order": 0.62, "charge": -0.88, "hydrogen_bonds_accepted": 2}, {"atoms": "Ga6–O9", "group": "OH", "length_ang": 1.831, "bond_order": 0.68, "charge": -0.91, "hydrogen_bonds_accepted": 1}, {"atoms": "Ga6–F10", "group": "F", "length_ang": 1.847, "bond_order": 0.52, "charge": -0.62, "hydrogen_bonds_accepted": 1}, {"atoms": "Ga6–F11", "group": "F", "length_ang": 1.824, "bond_order": 0.58, "charge": -0.64, "hydrogen_bonds_accepted": 0}], "imaginary_modes_counted_as_real_per_cm": ["28i"]}], "barrier": {"at_25_C_kJ_per_mol": {"ωB97M-V": 56.9, "PBE0-D3(BJ)": 49.9, "r²SCAN-D4": 55.8, "LC-ωPBE-D3(BJ)": 57.1, "ωB97M-V in C-PCM": 46.7}, "range_over_the_methods_kJ_per_mol": 10.4, "that_range_as_percent_of_ωB97M-V's_barrier": 18, "by_ωB97M-V_it_runs": "from intermediate 2 to saddle 3", "its_parts_by_ωB97M-V_kJ_per_mol": {"energy_in_a_vacuum": 35.1, "the_continuum": 23.6, "zero_point_energy": -4.0, "thermal_enthalpy": -2.2, "minus_T_times_entropy": 4.4}, "the_same_rise_by_the_structures'_B3LYP-D4_kJ_per_mol": 50.0}, "rates": [{"celsius": 25, "barrier_by_ωB97M-V_kJ_per_mol": 56.9, "log10_of_the_rate_per_second_with_1_mol_per_L_of_etchant": {"ωB97M-V": 2.8, "PBE0-D3(BJ)": 4.0, "r²SCAN-D4": 3.0, "LC-ωPBE-D3(BJ)": 2.8, "ωB97M-V in C-PCM": 4.6}}, {"celsius": 80, "barrier_by_ωB97M-V_kJ_per_mol": 57.7, "log10_of_the_rate_per_second_with_1_mol_per_L_of_etchant": {"ωB97M-V": 4.3, "PBE0-D3(BJ)": 5.4, "r²SCAN-D4": 4.5, "LC-ωPBE-D3(BJ)": 4.3, "ωB97M-V in C-PCM": 5.8}}], "net_reaction": {"about": "That bond's reaction with the neutral reagent, between separate molecules in the continuum with no explicit water, each at 1 mol/L but for water, which is pure. The form of [OH][Ga]([OH])(<-[OH2])[NH][Ga]([OH])([OH])<-[OH2] that is used has NH₂(Ga)(Ga) and OH(Ga) in place of the named form's NH(Ga)(Ga) and OH₂(Ga), since none was found that is clearly lower by ωB97M-V. The form of [NH2][Ga]([OH])([OH])<-[OH2] that is used has NH₃(Ga) and OH(Ga) in place of the named form's NH₂(Ga) and OH₂(Ga), since none was found that is clearly lower by ωB97M-V. Against eight measured equilibria, ωB97M-V's net reactions are 28 kJ/mol (109%) too favourable for the four in which HF replaces a borate's OH, and 6 (47%) off on average for the rest. Against the NBS tables (Wagman et al., J. Phys. Chem. Ref. Data 11, Suppl. 2, 1982), ωB97M-V in SMD hydrates a lone HF 14 kJ/mol (43%) too weakly, and a water 4 kJ/mol (16%) too strongly, which by itself makes the side with HF too high.", "smiles": "F + [OH][Ga]([OH])(<-[OH2])[NH][Ga]([OH])([OH])<-[OH2] >> [NH2][Ga]([OH])([OH])<-[OH2] + [OH][Ga]([OH])(<-[OH2])[F]", "free_energy_at_25_C_kJ_per_mol": {"ωB97M-V": -54.0, "PBE0-D3(BJ)": -46.7, "r²SCAN-D4": -50.9, "LC-ωPBE-D3(BJ)": -52.5, "CCSD(T)": -53.6, "ωB97M-V in C-PCM": -43.9}, "energy_without_thermal_terms_by_ωB97M-V_kJ_per_mol": -31.6}, "other_saddles_or_held_points": {"about": "These are the structures' own B3LYP-D4 energies, with no thermal terms, above the reactants' complex. None is on the paths above.", "list": [{"between": ["the products' complex", "intermediate 1"], "is_a_saddle": true, "energy_kJ_per_mol": 45.8, "changing_bonds_ang": ["N–Ga 2.93"]}]}, "starts_in_the_search": 9592, "series": ["M(OH)₂(H₂O)–NHM(OH)₂(H₂O), in which what changes is the element M", "Ga(OH)₂(H₂O)–NHGa(OH)₂(H₂O) with each etchant"], "structures_ang": {"the separate cluster": ["O -0.517 -1.581 -1.218", "Ga 0.485 -1.435 0.378", "O -0.716 -1.233 1.777", "O 1.844 -2.663 0.526", "N 1.234 0.393 0.251", "Ga -0.198 1.701 -0.057", "O -0.881 0.864 -1.710", "O -1.450 1.530 1.270", "O 0.253 3.384 -0.599", "H -0.039 -2.058 -1.913", "H -1.351 -1.961 1.838", "H 1.505 -3.556 0.693", "H -1.798 1.090 -1.943", "H 1.934 0.441 -0.496", "H -0.809 -0.175 -1.631", "H -1.407 0.604 1.590", "H 0.181 4.025 0.124", "H 1.729 0.631 1.117"], "the reactants' complex": ["O 1.086 -2.322 1.889", "Ga -0.196 -1.165 1.227", "O -1.934 -1.687 1.370", "O 0.059 0.477 2.215", "N 0.382 -0.782 -0.612", "Ga -0.144 0.931 -1.405", "O 1.216 2.099 -0.984", "O -1.794 1.450 -0.601", "O -0.639 0.751 -3.175", "F -1.597 2.211 1.736", "F -3.360 -0.420 -0.523", "O -2.454 -1.383 -2.849", "O 2.346 1.434 1.394", "O 3.432 -1.106 1.237", "H 0.981 -2.506 2.834", "H -2.492 -1.242 0.687", "H 0.955 0.890 1.979", "H -0.657 1.217 2.047", "H 0.036 -1.534 -1.218", "H 1.012 3.024 -1.186", "H -1.720 1.810 0.364", "H 1.406 -0.850 -0.637", "H 0.115 0.535 -3.744", "H -2.494 0.671 -0.575", "H -1.816 -0.672 -3.081", "H -2.830 -1.079 -1.987", "H 2.016 1.719 0.503", "H 2.812 0.576 1.247", "H 3.659 -1.434 0.354", "H 2.616 -1.611 1.496"], "saddle 1": ["O 1.278 -2.178 1.110", "Ga 0.008 -1.016 0.442", "O -1.590 -1.848 0.123", "O -0.214 0.492 1.626", "N 0.725 -0.091 -1.127", "Ga -0.403 1.298 -1.953", "O -1.025 0.320 -3.427", "O -2.055 1.699 -1.060", "O 0.460 2.794 -2.604", "F 0.139 2.411 0.195", "F -3.494 -0.023 -0.367", "O 3.239 -1.039 2.532", "O -1.491 -2.286 -2.666", "O 1.370 0.498 3.737", "H 0.878 -2.921 1.587", "H -2.323 -1.199 0.007", "H 0.380 0.505 2.439", "H -0.046 1.378 1.075", "H 0.938 -0.788 -1.849", "H -1.781 0.746 -3.857", "H -1.782 2.199 -0.268", "H 1.621 0.332 -0.868", "H 0.740 3.318 -1.838", "H -2.765 0.845 -0.722", "H 2.549 -1.524 1.999", "H 3.669 -1.716 3.076", "H -1.531 -2.212 -1.686", "H -1.355 -1.354 -2.968", "H 2.140 -0.027 3.394", "H 1.719 1.385 3.916"], "intermediate 1": ["O 1.064 1.240 2.217", "Ga 0.137 -0.197 1.538", "O -1.710 0.206 1.339", "O 0.098 -1.755 2.539", "N 0.874 -0.534 -0.247", "Ga 0.040 0.370 -1.778", "O -1.317 -0.740 -2.362", "O -2.662 -1.703 -0.214", "O -0.348 2.136 -1.463", "F -2.253 2.308 0.390", "F 1.388 0.422 -3.044", "O 3.509 1.352 -1.427", "O -1.004 -3.619 0.910", "O 1.763 2.880 0.124", "H 0.655 1.616 3.011", "H -1.967 1.193 0.904", "H 0.978 -2.008 2.857", "H 2.941 1.904 -0.838", "H 0.855 -1.545 -0.417", "H -1.894 -0.309 -3.011", "H -2.160 -0.501 0.779", "H -2.215 -1.398 -1.046", "H -1.092 2.235 -0.818", "H 1.866 -0.270 -0.242", "H 2.883 1.007 -2.092", "H -2.106 -2.449 0.116", "H -0.541 -2.992 1.528", "H -0.321 -3.906 0.285", "H 0.991 2.704 -0.471", "H 1.548 2.354 0.932"], "saddle 2": ["O 0.300 -0.954 2.877", "Ga 0.192 0.311 1.509", "O 0.805 1.993 2.009", "O -1.604 0.367 1.074", "N 1.251 -0.378 -0.016", "Ga 1.054 0.298 -1.849", "O 2.122 -0.650 -3.021", "O -1.981 -2.023 0.032", "O -0.661 0.666 -2.433", "F -0.664 -2.130 -1.938", "F 1.856 1.965 -1.803", "O -1.903 2.429 -0.805", "O -0.621 -3.300 1.988", "O 0.521 3.664 -0.105", "H 1.185 -1.000 3.267", "H 1.732 1.971 2.293", "H -1.792 1.109 0.455", "H -1.128 2.975 -0.536", "H 1.087 -1.390 -0.053", "H 1.757 -1.531 -3.190", "H -1.915 -1.079 0.385", "H -1.255 -2.091 -1.050", "H -1.132 -0.182 -2.489", "H 2.243 -0.279 0.227", "H -1.508 1.796 -1.460", "H -1.522 -2.571 0.726", "H -0.212 -2.465 2.357", "H 0.121 -3.804 1.621", "H 1.029 3.170 -0.781", "H 0.643 3.112 0.711"], "intermediate 2": ["O 0.600 -1.299 -2.534", "Ga -0.619 -0.295 -1.525", "O -0.018 1.453 -1.487", "O -2.436 -0.344 -1.885", "N -0.484 -1.168 0.242", "Ga 1.172 -0.846 1.236", "O 2.509 0.408 0.935", "O -3.212 1.052 0.499", "O 2.086 -1.969 -0.399", "F 1.631 -2.194 2.391", "F 0.255 0.248 2.548", "O -0.756 2.315 0.966", "O 2.796 1.322 -1.558", "O -2.449 -0.243 2.931", "H 0.198 -2.086 -2.931", "H 0.959 1.476 -1.589", "H -2.671 0.173 -2.670", "H -0.409 2.046 0.073", "H -0.577 -2.177 0.085", "H 2.394 1.166 1.527", "H -2.387 1.577 0.633", "H 1.639 -1.780 -1.277", "H 3.023 -1.752 -0.522", "H -1.285 -0.903 0.818", "H -0.375 1.657 1.583", "H -3.049 0.556 -0.334", "H 2.739 0.952 -0.633", "H 3.017 0.563 -2.117", "H -1.487 -0.062 2.884", "H -2.808 0.155 2.108"], "saddle 3": ["O 2.342 1.829 1.380", "Ga -1.027 0.874 0.860", "O -0.522 1.393 -0.987", "O -0.337 2.290 1.847", "N -0.166 -0.761 1.196", "Ga 1.713 -1.415 -0.980", "O 0.087 -2.193 -1.359", "O -1.538 -0.377 -2.641", "O 1.902 0.441 -0.977", "F 2.777 -1.962 -2.380", "F 2.605 -2.138 0.458", "O -2.879 0.765 0.797", "O 3.009 -0.546 2.682", "O -3.872 -0.699 -1.223", "H 1.416 2.087 1.609", "H 0.455 1.150 -1.074", "H -0.638 3.151 1.518", "H -3.536 -0.180 -0.440", "H -0.792 -1.458 1.606", "H -0.414 -2.031 -0.539", "H -0.973 0.791 -1.665", "H 2.242 1.354 0.522", "H 2.521 0.727 -1.667", "H 0.613 -0.658 1.849", "H 2.893 -1.154 1.925", "H -0.940 -1.089 -2.298", "H -3.297 1.639 0.783", "H 2.780 0.335 2.303", "H -2.410 -0.566 -2.215", "H -4.014 -1.597 -0.890"], "the products' complex": ["O 2.955 -1.239 -0.004", "Ga 0.467 0.976 1.388", "O -0.516 2.004 2.581", "O 0.539 1.747 -0.285", "N -0.583 -0.715 1.329", "Ga -0.203 -1.146 -2.373", "O 2.186 0.526 1.939", "O 0.504 -2.103 -0.953", "O -1.152 0.346 -1.899", "F 1.189 -0.654 -3.482", "F -1.261 -2.215 -3.404", "O 2.786 0.867 -1.797", "O -3.202 1.772 1.995", "O -3.120 -0.063 -0.145", "H 2.716 -0.671 0.770", "H -0.227 2.928 2.586", "H 1.359 1.507 -0.772", "H 2.198 0.191 2.848", "H -0.178 -1.362 0.627", "H 2.093 -1.599 -0.325", "H 0.469 -3.061 -1.095", "H -2.438 0.047 -0.868", "H -0.581 0.921 -1.324", "H -0.596 -1.188 2.236", "H 2.972 0.125 -1.172", "H 2.288 0.429 -2.517", "H -3.646 -0.840 -0.382", "H -3.217 1.137 1.249", "H -2.243 1.880 2.207", "H -1.559 -0.545 1.041"]}, "run_times": ["search by a learned potential (OrbMol-v2) plus a model of solvation (30 atoms): 617 s on 32 vCPUs (Intel Xeon).", "convergence of saddles, with the descents to their ends, by B3LYP-D4 in C-PCM water, in PySCF, 6 runs (30 atoms): 603 to 1,042 s each on 16 vCPUs (AMD EPYC, Intel Xeon).", "relaxation of the lowest candidates by B3LYP-D4 in C-PCM water, in PySCF, 6 runs (30 atoms): 141 to 668 s each on 16 vCPUs (AMD EPYC).", "search by a learned potential (OrbMol-v2) plus a model of solvation, 10 runs (11 to 30 atoms): 32 to 1,661 s each on 16 vCPUs (AMD EPYC, Intel Xeon).", "vibrations by B3LYP-D4 in C-PCM water, in PySCF, 11 runs (30 atoms): 776 to 1,287 s each on 32 vCPUs (AMD EPYC).", "def2-TZVPD single points in PySCF, in four functionals in SMD water, and in ωB97M-V also in C-PCM and a vacuum, 12 runs (30 atoms): 786 to 1,184 s each on 8 vCPUs (AMD EPYC, Intel Xeon).", "relaxation of the lowest candidates by B3LYP-D4 in C-PCM water, in PySCF (18 atoms): 242 s on 8 vCPUs (Intel Xeon).", "vibrations by B3LYP-D4 in C-PCM water, in PySCF (18 atoms): 504 s on 16 vCPUs (AMD EPYC).", "relaxation of the lowest candidates by B3LYP-D4 in C-PCM water, in PySCF, 7 runs (2 to 12 atoms): 12 to 157 s each on 4 vCPUs (AMD EPYC, Intel Xeon).", "vibrations by B3LYP-D4 in C-PCM water, in PySCF, 6 runs (2 to 12 atoms): 7 to 189 s each on 4 vCPUs (AMD EPYC, Intel Xeon).", "def2-TZVPD single points in PySCF, in four functionals in SMD water, and in ωB97M-V also in C-PCM and a vacuum, 6 runs (2 to 18 atoms): 11 to 418 s each on 4 vCPUs (AMD EPYC, Intel Xeon).", "search by a learned potential (OrbMol-v2) plus a model of solvation, 2 runs (2 to 9 atoms): 11 to 130 s each on 4 vCPUs (AMD EPYC)."]}